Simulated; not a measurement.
{"series": "Ions by the loss of CO from MoBr2(CO)ₙ, in the gas", "what_changes": "the number of CO ligands, n", "about": "These values are gathered from the members' own records, and the series may have further members that aren't given here. A pair of members is compared in the methods that have both. The methods disagree on it if two put it in opposite orders, each by more than any stated margin, and it's otherwise too close to tell if one is within that margin. Signs are counted likewise. A percentage is null where the mean size is within the margin. Agreement between methods doesn't show that they're right.", "quantities": [{"quantity": "the threshold at 0 K of dissociative ionisation, in eV", "methods_and_checks": ["A threshold is the least energy that an electron has to bring for the parts at rest, with no barrier or resonance calculated, and a negative one means that the step gives out energy. Single points in PySCF, in a triple-zeta basis with diffuse functions (quadruple zeta for CCSD(T)), on ωB97X-D3(BJ) structures, with a shared spin–orbit shift and, unless the value is vertical, zero-point energy. A member may never have been made. Each ion has the lowest form that any start reached. Other isomers weren't searched for, and may lie lower. The check that follows covers only the members that are marked as within it. On 16 measured thresholds of dissociative ionisation (of halomethanes, three hydrides and three carbonyls), ωB97M-V is off by a mean of 0.25 eV (2.1%), which passes the limit of 3% that was set beforehand, as do its trends."], "members": [{"member": "e⁻ + MoBr2(CO) → MoBr2⁺ + CO + 2 e⁻", "ωB97M-V": 9.57, "PBE0-D3(BJ)": 9.68, "r²SCAN-D4": 9.64, "B2GP-PLYP-D3(BJ)": 9.44, "CCSD(T)": 9.45}, {"member": "e⁻ + MoBr2(CO)2 → MoBr2(CO)⁺ + CO + 2 e⁻", "ωB97M-V": 9.67, "PBE0-D3(BJ)": 10.0, "r²SCAN-D4": 10.13, "B2GP-PLYP-D3(BJ)": 9.93, "CCSD(T)": 9.79}, {"member": "e⁻ + MoBr2(CO)3 → MoBr2(CO)2⁺ + CO + 2 e⁻", "note": "The methods disagree on the spin of MoBr2(CO)3: the triplet is lower in ωB97M-V, by up to 0.08 eV. The relaxed MoBr2(CO)3 is taken as the singlet in every method. ωB97M-V lies 0.30 eV outside the other functionals' range for this value, so the main value is unsure. In smaller compounds of transition metals where it did so, CCSD(T) usually lay towards the others.", "ωB97M-V": 9.08, "PBE0-D3(BJ)": 9.45, "r²SCAN-D4": 9.47, "B2GP-PLYP-D3(BJ)": 9.38}, {"member": "e⁻ + MoBr2(CO)4 → MoBr2(CO)3⁺ + CO + 2 e⁻", "ωB97M-V": 9.18, "PBE0-D3(BJ)": 9.42, "r²SCAN-D4": 9.44, "B2GP-PLYP-D3(BJ)": 9.19}], "agreement": {"margin": 0.05, "all methods": {"on_each_member's_sign": {"agree": 4, "disagree": 0}, "on_each_pair's_order": {"agree": 5, "disagree": 1}}, "PBE0-D3(BJ) against ωB97M-V": {"on_each_member's_sign": {"agree": 4, "disagree": 0}, "on_each_pair's_order": {"agree": 5, "disagree": 0, "too_close_to_tell": 1}, "mean_difference": 0.262, "mean_absolute_difference_as_percent_of_the_mean_size": 2.8, "mean_absolute_difference_in_changes_between_members_as_percent_of_their_mean_size": 40.3}, "r²SCAN-D4 against ωB97M-V": {"on_each_member's_sign": {"agree": 4, "disagree": 0}, "on_each_pair's_order": {"agree": 5, "disagree": 0, "too_close_to_tell": 1}, "mean_difference": 0.295, "mean_absolute_difference_as_percent_of_the_mean_size": 3.1, "mean_absolute_difference_in_changes_between_members_as_percent_of_their_mean_size": 60.2}, "B2GP-PLYP-D3(BJ) against ωB97M-V": {"on_each_member's_sign": {"agree": 4, "disagree": 0}, "on_each_pair's_order": {"agree": 5, "disagree": 1}, "mean_difference": 0.11, "mean_absolute_difference_as_percent_of_the_mean_size": 1.9, "mean_absolute_difference_in_changes_between_members_as_percent_of_their_mean_size": 71.3}, "CCSD(T) against ωB97M-V": {"on_each_member's_sign": {"agree": 2, "disagree": 0}, "on_each_pair's_order": {"agree": 1, "disagree": 0}, "mean_difference": 0.0, "mean_absolute_difference_as_percent_of_the_mean_size": 1.2, "mean_absolute_difference_in_changes_between_members_as_percent_of_their_mean_size": 240.0}}}, {"quantity": "the threshold at 0 K of dissociative attachment, with the electron on what remains, in eV", "methods_and_checks": ["A threshold is the least energy that an electron has to bring for the parts at rest, with no barrier or resonance calculated, and a negative one means that the step gives out energy. Single points in PySCF, in a triple-zeta basis with diffuse functions (quadruple zeta for CCSD(T)), on ωB97X-D3(BJ) structures, with a shared spin–orbit shift and, unless the value is vertical, zero-point energy. A member may never have been made. Each ion has the lowest form that any start reached. Other isomers weren't searched for, and may lie lower. Thresholds of attachment aren't checked against measurements."], "members": [{"member": "e⁻ + MoBr2(CO) → MoBr2⁻ + CO", "ωB97M-V": -1.56, "PBE0-D3(BJ)": -1.34, "r²SCAN-D4": -1.2, "B2GP-PLYP-D3(BJ)": -1.44, "CCSD(T)": -1.65}, {"member": "e⁻ + MoBr2(CO)2 → MoBr2(CO)⁻ + CO", "ωB97M-V": -0.93, "PBE0-D3(BJ)": -0.6, "r²SCAN-D4": -0.43, "B2GP-PLYP-D3(BJ)": -0.55, "CCSD(T)": -0.92}, {"member": "e⁻ + MoBr2(CO)3 → MoBr2(CO)2⁻ + CO", "note": "The methods disagree on the spin of MoBr2(CO)3: the triplet is lower in ωB97M-V, by up to 0.08 eV. The relaxed MoBr2(CO)3 is taken as the singlet in every method.", "ωB97M-V": -2.03, "PBE0-D3(BJ)": -1.81, "r²SCAN-D4": -1.77, "B2GP-PLYP-D3(BJ)": -1.93}, {"member": "e⁻ + MoBr2(CO)4 → MoBr2(CO)3⁻ + CO", "ωB97M-V": -2.05, "PBE0-D3(BJ)": -2.16, "r²SCAN-D4": -2.28, "B2GP-PLYP-D3(BJ)": -2.36}], "agreement": {"margin": 0.05, "all methods": {"on_each_member's_sign": {"agree": 4, "disagree": 0}, "on_each_pair's_order": {"agree": 5, "disagree": 0, "too_close_to_tell": 1}}, "PBE0-D3(BJ) against ωB97M-V": {"on_each_member's_sign": {"agree": 4, "disagree": 0}, "on_each_pair's_order": {"agree": 5, "disagree": 0, "too_close_to_tell": 1}, "mean_difference": 0.165, "mean_absolute_difference_as_percent_of_the_mean_size": 13.4, "mean_absolute_difference_in_changes_between_members_as_percent_of_their_mean_size": 34.5}, "r²SCAN-D4 against ωB97M-V": {"on_each_member's_sign": {"agree": 4, "disagree": 0}, "on_each_pair's_order": {"agree": 5, "disagree": 0, "too_close_to_tell": 1}, "mean_difference": 0.222, "mean_absolute_difference_as_percent_of_the_mean_size": 20.5, "mean_absolute_difference_in_changes_between_members_as_percent_of_their_mean_size": 59.8}, "B2GP-PLYP-D3(BJ) against ωB97M-V": {"on_each_member's_sign": {"agree": 4, "disagree": 0}, "on_each_pair's_order": {"agree": 5, "disagree": 0, "too_close_to_tell": 1}, "mean_difference": 0.0725, "mean_absolute_difference_as_percent_of_the_mean_size": 13.9, "mean_absolute_difference_in_changes_between_members_as_percent_of_their_mean_size": 54.6}, "CCSD(T) against ωB97M-V": {"on_each_member's_sign": {"agree": 2, "disagree": 0}, "on_each_pair's_order": {"agree": 1, "disagree": 0}, "mean_difference": -0.04, "mean_absolute_difference_as_percent_of_the_mean_size": 4.0, "mean_absolute_difference_in_changes_between_members_as_percent_of_their_mean_size": 15.9}}}]}